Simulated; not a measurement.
{"formula": "WMo2Te2Se4", "space_group": "P3m1", "property": "refractive index and optical absorption", "method": {"name": "r²SCAN+rVV10 by independent particles, moved to HSE06's gap, without excitons, local fields, phonons or spin–orbit coupling", "program": "dft", "known_error": "In our tests on 54 crystals with direct gaps over 1.2 eV, it missed the refractive index measured below the gap by 3% on average, while Abbe numbers were about a quarter too high, and absorption near the edge was often only half the measured."}, "notes": ["Local fields would lower the index and the absorption most for light polarised perpendicular to its layers. In our tests on four layered semiconductors, that index less the one within the layers was 0.2 to 0.6 too high, so a large birefringence may be half the real one, and a small one many times too small or of the wrong sign. If p, d or f levels of W and Te form a band edge, spin–orbit coupling mixes them, which can brighten a weak or forbidden transition, though not one that parity forbids, and can shrink the spread between polarisations.", "The remaining notes are on the crystal's structure and ground state.", "Without spin–orbit coupling, a narrow gap in r²SCAN+rVV10 of a compound of Sb, Te, Hg or Tl can be too wide as well as too narrow."], "caution": "Some of these results are doubtful; see the notes after them.", "structure": {"cell": {"a": 3.375, "c": 20.889}, "sites": [["W", "1a", 0, 0, 0], ["Mo", "1a", 0, 0, 0.3604], ["Mo", "1b", "1/3", "2/3", 0.689], ["Te", "1b", "1/3", "2/3", 0.2714], ["Te", "1b", "1/3", "2/3", 0.4494], ["Se", "1a", 0, 0, 0.6107], ["Se", "1a", 0, 0, 0.7673], ["Se", "1b", "1/3", "2/3", 0.0785], ["Se", "1b", "1/3", "2/3", 0.9215]], "relaxed_in": "r²SCAN+rVV10", "starting_structure": "a calculated one from the Alexandria database"}, "values": {"refractive_index_at_long_wavelengths": 3.66, "electronic_permittivity": 13.4, "refractive_index_at_589_nm": 4.29, "refractive_index_at_589_nm_by_polarisation": {"across c": 4.68, "along c": 3.5}, "birefringence_at_long_wavelengths": 0.824, "birefringence_at_589_nm": 1.181, "abbe_number": null, "onset_of_direct_absorption_at_1_per_μm_eV": 1.54, "onset_above_band_gap_eV": 0.67, "onset_of_direct_absorption_at_10_per_μm_eV": 1.68, "direct_absorption_at_589_nm_per_μm": 28, "efficiency_of_an_ideal_solar_cell_0.5_μm_thick_by_direct_absorption_percent": 15.7}, "ground_state": {"method": "r²SCAN+rVV10", "program": "dft", "energy_above_hull_meV_per_atom": 39, "magnetic_order": "none"}, "notes_on_the_results": {"notes": ["Every transition is moved up by 0.28 eV, which makes the least direct gap 0.97 eV, as in HSE06. The band gap in HSE06 is 0.87 eV, and without phonons nothing is absorbed between the two.", "The transition across r²SCAN+rVV10's least direct gap, at H, is forbidden or nearly so: its Kane energy 2|p|²/m is under 0.01 eV. The first transition at that point whose mean Kane energy is 1 eV or more lies 0.73 eV higher.", "Direct absorption that is under 1 per μm, but can still matter in a thick piece, begins at the least direct gap of 0.97 eV.", "Some polarisation reaches 1 per μm at 1.53 eV, and at 1.85 eV all of them do, a spread of 0.31 eV. By axis, it is first reached at 1.53 eV across c and 1.85 eV along c.", "Up to 8 eV, the mean ε₂, smoothed by 0.1 eV, has peaks of 10 at 2.1 eV, 15 at 3.2 eV and 15 at 4.8 eV.", "Light of 589 nm lies above the direct gap, so the index there is the real part of a complex one, which we haven't tested and which can change fast with the wavelength. The mean index doesn't rise from 656 nm to 486, where it is 4.63 and 4.36, so it has no Abbe number.", "Sunlight (AM1.5G) offers 52.1 mA/cm² above the band gap of 0.87 eV, of which a film 500 nm thick on a mirror, with no reflection at its front, absorbs 29.6 by direct transitions. With only the radiative loss of a perfect absorber with that gap, a film's efficiency would be 15.7%.", "Spin–orbit coupling, which is left out, narrows the least direct gap by 0.19 eV, and may move the onsets by as much.", "The onsets share the error of HSE06's gap. In our tests on 27 semiconductors to which it gave under 1 eV, HSE06 missed the measured gap by 0.2 eV on average."]}, "run_times": {"this_property": ["HSE06 single point with band energies (9 atoms, 144 k-points, bands at 5 k-points): 72 s on 16 vCPUs (AMD EPYC).", "HSE06 single point (9 atoms, 144 k-points): 40 s on 16 vCPUs (AMD EPYC).", "r²SCAN+rVV10 single point with independent-particle optics (9 atoms, 225 k-points, 123 bands, k·p interpolation between the k-points): 68 s on 4 vCPUs (AMD EPYC).", "r²SCAN+rVV10 single point with independent-particle optics (9 atoms, 225 k-points, 1 k-point for the optics, 29 empty bands): 60 s on 4 vCPUs (AMD EPYC).", "Together these used 38 vCPU-minutes."]}}